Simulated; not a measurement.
{"formula": "CsK2Ho(PO4)2", "space_group": "P-3m1", "property": "point defect", "of": {"defect": "Tb on Ho's site"}, "method": {"name": "r²SCAN supercell at one k-point, searched from several starting structures in PBEsol, corrected for its size, and set against HSE06's band edges, with the 4f electrons of Tb held in the core, as many as Tb³⁺ has", "program": "VASP 6.6.1, with our DFT code for the band edges and the permittivity, and pydefect 0.10.1 for the correction", "known_error": "This sort of defect wasn't checked systematically, but donors' levels deeper than 0.1 eV were 0.4 eV from measured ones on average, and anion vacancies' 0.6 eV; any level at which the 4f shell of Tb gains or loses an electron is missing, and so is any charge that needs one; formation energies were 0.5 eV off for Schottky and Frenkel pairs, nearly all in halides, and a like calculation of neutral oxygen vacancies was 0.8 eV off."}, "notes": ["Charges from +2 to −2 were calculated, in a supercell of 56 atoms whose images lie 9.8 Å apart. There, at one mean-value k-point, away from Γ, VASP relaxed twelve defect structures with PBEsol, and then, with r²SCAN, the best at each charge that the defect held. A relaxation stops, often at its first step in the second functional, once it is predicted to gain under 4 meV more in the first or 8 meV in the second, and that gain is counted. One that runs out of steps may have up to 50 meV left. The size correction (after Kumagai and Oba) uses a static permittivity of 8.0 to 8.7 by axis.", "Aligned by the mean electrostatic potential, HSE06's valence-band top lies 0.81 eV below r²SCAN's, and its conduction-band bottom 0.18 eV above r²SCAN's, whose gap is 5.81 eV with the supercell's settings. The 4f electrons of Ho are held in the core, so any band edge, level or trapping that they would bring is left out. Unless it is said below, a deep level stays put while those edges move, so its depth changes by that edge's shift.", "The competing phases have Tb only as trivalent, so a real phase with another valence could raise the defect's least cost.", "The 4f electrons of Tb are held in the core, so any band edge, level or trapping that they would bring is left out.", "An electron that might trap itself beside it wasn't sought. Only the nearest neighbours are listed, so longer bonds may be left out. HSE06 often makes so wide a gap too narrow, by a few tenths of an eV or, in the widest, by over 2 eV, so levels may lie further from one edge or both than is given, and one just inside the true gap may be missed. The edges' error also passes into the formation energies of charged states, and of those with a shallow or localised carrier.", "The remaining notes are on the crystal's structure and ground state.", "Ho is calculated as trivalent, with its 4f electrons held in the core, so their moment and levels are left out. Its PAW file is pslibrary's, regenerated with an added f projector that was set by agreement with VASP.", "The gap in r²SCAN is usually too narrow, but the 4f levels that are left out, above all Pr's and Tb's, can really lie inside a wide gap, and make the real one narrower still."], "caution": "Some of these results are doubtful; see the notes after them.", "values": {"host_band_gap_eV": 6.8, "stable_charges": [0], "transition_levels": [], "formation_energy_with_fermi_level_at_valence_band_top_eV": {"0": -0.07}, "formation_energy_with_fermi_level_in_mid_gap_eV": -0.07, "growth_for_these_energies": {"favours_the_defect": "most", "chemical_potentials_from_elements_at_0_K_eV": {"Tb": -3.77, "Ho": -3.96}, "in_equilibrium_with": ["solid Cs₃Tb(PO₄)₂ from Alexandria", "solid K₃Tb(PO₄)₂"]}}, "structure": {"cell": {"a": 5.651, "c": 7.955}, "sites": [["Cs", "1a", 0, 0, 0], ["K", "2d", "1/3", "2/3", 0.254], ["Ho", "1b", 0, 0, 0.5], ["P", "2d", "1/3", "2/3", 0.7313], ["O", "2d", "1/3", "2/3", 0.9214], ["O", "6i", 0.1849, 0.8151, 0.6624]], "relaxed_in": "r²SCAN", "starting_structure": "a measured one from the Crystallography Open Database"}, "ground_state": {"method": "r²SCAN", "program": "our DFT code", "energy_above_hull_meV_per_atom": 0, "magnetic_order_without_4f_moments": "none"}, "notes_on_the_results": {"notes": ["At a charge of 0, it has 6 O at 2.24 Å, where Ho had 6 O at 2.22 Å. At a charge of +1 the defect has the localised hole. 70% of its orbital is on one O, with 19% on another O nearby. The first O's bond to P, of 1.51 Å, lengthens by 0.07 Å, its bond to K, of 2.66 Å, lengthens by 0.26 Å, and its 3 bonds to Cs, of 3.32 Å, change by between −0.03 and +0.22 Å. The O moves 0.19 Å relative to those neighbours.", "The following capture's numbers are only for information, and aren't settled, since the energy of one of its two charges isn't. At a charge of +1 the defect can capture an electron from the conduction-band bottom, which frees 5.73 eV. The atoms then move, by 3.7 amu^½ Å in mass-weighted distance, and give 1.37 eV to phonons, so the emission peaks at 4.36 eV. Of that relaxation, 0.47 eV is the correction for the cell's size, mostly for the ions' polarisation beyond it. The motion and its forces are only those within the cell. By the forces that set off that motion, the phonons' mean energy is 80 meV, and so the Huang–Rhys factor is 17. That makes the band 0.78 eV wide at half its height in the cold, and 0.81 eV at 300 K. The two states' parabolas cross 3.5 eV up, which is the classical barrier to capture without light. Any error in HSE06's gap passes into these energies.", "A hole traps itself beside it by 1.07 eV, and in the perfect crystal by 1.04 eV, so the defect hardly binds it, and the energy and levels at a charge of +1 aren't counted.", "These numbers aren't settled, and are only for information. With the Fermi level at the valence-band top, the formation energy came out at −1.14 eV at a charge of +1. A localised carrier's energy is from an orbital of the distorted cell without it, and moves with its band edge from r²SCAN to HSE06. Counted from the valence-band top, the runs put the level (+1/0) at 1.07 eV.", "O₂ is taken as no richer than at 1000 K and 1 bar, and all else is at 0 K. When neutral it costs about nothing, so it mixes freely with the host."]}, "run_times": {"this_property": ["Our DFT code, r²SCAN single point (14 atoms, 48 k-points): 7 s on 4 vCPUs (AMD EPYC).", "Our DFT code, HSE06 single point with band energies (14 atoms, 36 k-points, bands at 1 k-point): 33 s on 16 vCPUs (AMD EPYC).", "Our DFT code, r²SCAN single point with band energies (14 atoms, 100 k-points, bands at 4 k-points): 12 s on 4 vCPUs (AMD EPYC).", "Our DFT code, r²SCAN DFPT Γ-point phonons, permittivity and Born charges with their ground state (14 atoms, 48 k-points): 2.5 min on 16 vCPUs (AMD EPYC).", "pydefect, finite-size charge corrections, 13 runs: 2 to 3 s each on 4 vCPUs (AMD EPYC), summing to 27 s.", "Its runs, timed or not, include those on the perfect crystal, and any on an element, but not those behind its hull of competing phases."]}}